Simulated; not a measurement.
{"material": "P6₃/mcm Sc₅Ge₃(10-10) on I4₁/amd Sn(100)", "family": "joints between two conductors", "design": {"substrate": "Sn", "film": "Sc5Ge3", "fit": 1}, "method": "One abrupt interface between two stoichiometric slabs in vacuum, at 0 K, with the film strained to the substrate. Indices are on the axes of each space group's standard setting. Each crystal was relaxed beforehand in r²SCAN+rVV10 in VASP. The learned potential PET-MAD ranked its faces and endings, and with D3 chose the arrangement, and but for magnetic metals and some other magnets set the film's thinning and inner displacements and each slab's far face, which DFT holds as they are. r²SCAN+rVV10 in our DFT code (PAW, 480 eV, dipole correction) relaxed up to 6 Å on each side of the interface, and the same atoms of each slab alone, for up to three pairs of endings. The values are those of the pair with the highest work of separation less the cost of its two cuts, which is the potential's less what the bare slabs gain in DFT.", "check_against_measurements": {"summary": "The works were compared with published values for 30 pairs. The 6 pairs of solid elements, whose values rest on estimated surface energies, were 0.27 J/m² off (root mean square), but the 24 of a metal on a carbide, nitride or boride, mostly measured as liquid drops and then raised by 28% (the median by which the solid metals' calculated surface energies exceed their liquids' measured surface tensions), were 1.3 J/m² too high on average, and their differences hardly beat predicting none (1.15 against 1.26 J/m²). The work functions of 41 faces, nearly all of elements, were 0.31 eV off, and 0.11 eV too low on average. Works between other compounds, and the distance, are unchecked. About a fifth of the library was added after this comparison: most of its magnets, ordered alloys and semimetals, every crystal of over 24 atoms, and those with Pr, Nd or a noble gas.", "properties": {"work of separation": {"bar": "missed, with an error in a change of 1.18 J/m², against a bar of 0.45 and 1.44 for predicting no change", "least_change_taken_as_resolved": "1.45 J/m²"}, "contact potential": {"bar": "missed, with an error in a change of 0.41 eV, against a bar of 0.30 and 0.82 for predicting no change", "least_change_taken_as_resolved": "0.45 eV"}}}, "warnings": ["Nothing tests how far the two crystals would react in time, or whether this interface could be grown. Other faces, endings or oxygen contents can give very different values."], "substrate": {"formula": "Sn", "space_group": "I4_1/amd", "lattice_lengths_A": [5.836, 5.836, 3.185], "face": "(100)", "cells_in_the_ending": 1, "outer_planes_before_relaxing": "Sn₂, Sn₂ at 2.9 Å", "bare_work_function_eV": 4.11}, "film": {"formula": "Sc5Ge3", "space_group": "P6_3/mcm", "lattice_lengths_A": [7.926, 7.926, 5.889], "face": "(10-10)", "cells_in_the_ending": 1, "outer_planes_before_relaxing": "Sc₂, Sc₂ at 0.6 Å, Ge₂ at 1.0 Å, Ge₂ at 2.5 Å", "on_the_relaxed_bare_face": "each element's outermost atom lies at a depth of 0.0 Å for Sc and 0.6 Å for Ge", "note": "The lattice lengths are the unstrained crystal's, and the bare levels the strained film's.", "bare_work_function_eV": 3.17}, "fit": "2 cells of Sc₅Ge₃(10-10) on 5 of Sn(100), with [0001] along [010], in 93.0 Å² and 104 atoms; the film is strained by +0.5% and −0.9% in the plane and +0.2% along its normal", "values": {"work_of_separation_J_per_m2": 2.09, "shortest_distance_across_A": 2.93, "contact_potential_eV": -0.94}, "standard_errors": {}, "definitions": {"work_of_separation_J_per_m2": "The energy to part the interface into two relaxed slabs, with the film still strained.", "shortest_distance_across_A": "The shortest distance between an atom of the substrate and one of the film.", "contact_potential_eV": "The film's work function less the substrate's, on the bare faces that join."}, "search": ["the learned potential PET-MAD, with D3's dispersion, relaxed 30 placings of 3 pairs of endings, and has a work of separation of 2.23 J/m² for this one", "Sn ends, before relaxing and in one cell of its face, in Sn₂, Sn₂ at 2.9 Å", "Sc₅Ge₃ ends, before relaxing and in one cell of its face, in Sc₂, Sc₂ at 0.6 Å, Ge₂ at 1.0 Å, Ge₂ at 2.5 Å"], "other_endings": ["in the same DFT with Sc₅Ge₃ ending in Ge₂, Sc₂ at 0.4 Å, Sc₂ at 1.0 Å, Sc₂Ge₂ at 2.7 Å, which ranks 0.36 J/m² behind: contact potential +0.48 eV and work of separation 1.68 J/m², with a bare work function of 4.59 eV for Sc₅Ge₃ and Ge–Sn nearest across (its joined cell's furthest atom, of Sn, moved 0.50 Å)", "in the same DFT with Sc₅Ge₃ ending in Sc₂Ge₂, Sc₂ at 1.7 Å, Sc₂ at 2.3 Å, Ge₂ at 2.7 Å, which ranks 0.44 J/m² behind: contact potential −0.82 eV and work of separation 1.64 J/m², with a bare work function of 3.29 eV for Sc₅Ge₃ and Ge–Sn nearest across (its joined cell's furthest atom, of Sn, moved 1.71 Å; less sure, for a rearranged joined cell and a slab that may have changed form)"], "bonding": "shortest distance across 2.93 Å (Sc–Sn, the film's atom first); contacts within 1.17 times their covalent radii and 0.7 Å of both atoms' shortest: Sc–Sn 28.0 per nm² at 2.93–3.57 Å, Ge–Sn 1.1 per nm² at 2.97 Å", "structure": {"cell_A": [[0.0, 5.836, 0.0], [-15.926, 0.0, 0.0], [0.0, 0.0, 35.84]], "symbols": "Sn Sn Sn Sn Sn Sn Sn Sn Sn Sn Sn Sn Sn Sn Sn Sn Sn Sn Sn Sn Sn Sn Sn Sn Sn Sn Sn Sn Sn Sn Sn Sn Sn Sn Sn Sn Sn Sn Sn Sn Sc Sc Ge Ge Sc Sc Sc Sc Ge Ge Ge Ge Sc Sc Sc Sc Sc Sc Ge Ge Sc Sc Sc Sc Ge Ge Ge Ge Sc Sc Sc Sc Sc Sc Ge Ge Sc Sc Sc Sc Ge Ge Ge Ge Sc Sc Sc Sc Sc Sc Ge Ge Sc Sc Sc Sc Ge Ge Ge Ge Sc Sc Sc Sc", "substrate_atoms": 40, "positions_from_the_learned_potential_A": [[-9.99, 2.92, 6.53], [-13.18, 0.0, 6.57], [-11.79, 5.84, 9.29], [-11.32, 2.92, 9.27], [-10.25, 2.84, 12.07], [-12.67, 0.27, 12.25], [-12.19, 0.39, 15.24], [-10.98, 3.0, 14.8], [-6.81, 2.92, 6.53], [-9.99, 0.0, 6.57], [-8.61, 5.84, 9.29], [-8.13, 2.92, 9.27], [-7.19, 2.48, 12.33], [-9.49, 5.74, 12.26], [-8.85, 5.0, 15.53], [-7.73, 2.05, 15.2], [-3.62, 2.92, 6.53], [-6.81, 0.0, 6.57], [-5.42, 5.84, 9.29], [-4.95, 2.92, 9.27], [-4.07, 2.8, 12.25], [-6.37, 5.4, 12.33], [-5.75, 5.05, 15.19], [-4.64, 2.17, 15.48], [-0.44, 2.92, 6.53], [-3.62, 0.0, 6.57], [-2.24, 5.84, 9.29], [-1.76, 2.92, 9.27], [-0.9, 3.18, 12.25], [-3.31, 5.74, 12.07], [-2.55, 0.1, 14.8], [-1.28, 3.36, 15.29], [-13.18, 2.92, 6.53], [-0.44, 0.0, 6.57], [-14.98, 5.84, 9.29], [-14.5, 2.92, 9.27], [-13.67, 3.23, 12.3], [-15.82, 0.31, 12.31], [-15.38, 0.87, 15.23], [-14.07, 3.78, 15.23], [-0.51, 4.38, 29.31], [-13.02, 1.48, 29.31], [-13.74, 4.38, 29.2], [-15.73, 1.46, 29.2], [-11.73, 4.38, 27.57], [-1.81, 1.46, 27.57], [-14.73, 0.0, 26.96], [-14.73, 2.92, 26.95], [-12.29, 1.46, 26.65], [-1.24, 4.38, 26.65], [-13.17, 4.38, 25.09], [-0.37, 1.46, 25.09], [-10.75, 0.0, 24.7], [-10.75, 2.92, 24.71], [-13.77, 1.47, 24.08], [-15.69, 4.38, 24.08], [-12.81, 4.39, 22.42], [-0.72, 1.46, 22.42], [-1.93, 4.38, 22.42], [-11.61, 1.47, 22.42], [-15.68, 4.35, 20.8], [-13.77, 1.43, 20.8], [-2.79, 0.0, 20.17], [-2.77, 2.92, 20.13], [-0.35, 1.37, 19.77], [-13.18, 4.29, 19.77], [-1.19, 4.39, 18.32], [-12.34, 1.46, 18.32], [-14.63, 5.71, 17.87], [-14.84, 2.79, 17.88], [-1.78, 1.34, 17.33], [-11.76, 4.25, 17.34], [-8.48, 4.38, 29.31], [-5.06, 1.48, 29.31], [-5.77, 4.38, 29.2], [-7.77, 1.46, 29.2], [-3.76, 4.38, 27.57], [-9.77, 1.46, 27.57], [-6.77, 0.0, 26.96], [-6.77, 2.92, 26.95], [-4.33, 1.46, 26.65], [-9.21, 4.38, 26.65], [-5.2, 4.38, 25.09], [-8.33, 1.46, 25.09], [-2.78, 0.0, 24.7], [-2.79, 2.92, 24.71], [-5.81, 1.47, 24.08], [-7.73, 4.38, 24.08], [-4.85, 4.39, 22.42], [-8.69, 1.46, 22.42], [-9.89, 4.38, 22.42], [-3.65, 1.47, 22.42], [-7.71, 4.43, 20.77], [-5.82, 1.51, 20.77], [-10.77, 0.01, 20.14], [-10.74, 2.92, 20.16], [-8.33, 1.53, 19.72], [-5.2, 4.45, 19.73], [-9.19, 4.41, 18.32], [-4.34, 1.48, 18.31], [-6.8, 0.16, 17.83], [-6.73, 3.08, 17.84], [-9.84, 1.52, 17.25], [-3.69, 4.46, 17.26]], "relaxed_positions_A": [[-9.99, 2.92, 6.53], [-13.18, 0.0, 6.57], [-11.79, 5.84, 9.29], [-11.32, 2.92, 9.27], [-10.21, 2.84, 12.05], [-12.74, 0.26, 12.2], [-12.11, 0.31, 15.12], [-10.96, 2.98, 14.81], [-6.81, 2.92, 6.53], [-9.99, 0.0, 6.57], [-8.61, 5.84, 9.29], [-8.13, 2.92, 9.27], [-7.14, 2.6, 12.3], [-9.57, 5.73, 12.32], [-8.85, 5.07, 15.46], [-7.8, 2.13, 15.16], [-3.62, 2.92, 6.53], [-6.81, 0.0, 6.57], [-5.42, 5.84, 9.29], [-4.95, 2.92, 9.27], [-3.99, 2.8, 12.31], [-6.42, 5.51, 12.32], [-5.72, 5.1, 15.17], [-4.66, 2.22, 15.39], [-0.44, 2.92, 6.53], [-3.62, 0.0, 6.57], [-2.24, 5.84, 9.29], [-1.76, 2.92, 9.27], [-0.82, 3.18, 12.2], [-3.34, 5.74, 12.07], [-2.59, 0.06, 14.82], [-1.41, 3.24, 15.13], [-13.18, 2.92, 6.53], [-0.44, 0.0, 6.57], [-14.98, 5.84, 9.29], [-14.5, 2.92, 9.27], [-13.6, 3.21, 12.32], [-15.88, 0.29, 12.33], [-15.37, 0.86, 15.23], [-14.08, 3.77, 15.22], [-0.52, 4.37, 29.34], [-13.03, 1.46, 29.34], [-13.74, 4.36, 29.24], [-15.73, 1.45, 29.23], [-11.73, 4.37, 27.6], [-1.81, 1.45, 27.6], [-14.73, -0.01, 26.99], [-14.73, 2.91, 26.99], [-12.29, 1.45, 26.69], [-1.24, 4.37, 26.69], [-13.17, 4.37, 25.12], [-0.37, 1.45, 25.12], [-10.75, -0.01, 24.74], [-10.75, 2.91, 24.74], [-13.77, 1.45, 24.12], [-15.69, 4.37, 24.12], [-12.81, 4.37, 22.46], [-0.73, 1.44, 22.46], [-1.93, 4.36, 22.46], [-11.61, 1.46, 22.46], [-15.69, 4.35, 20.81], [-13.78, 1.43, 20.81], [-2.8, -0.01, 20.18], [-2.77, 2.91, 20.14], [-0.36, 1.35, 19.77], [-13.18, 4.27, 19.77], [-1.2, 4.39, 18.32], [-12.33, 1.46, 18.32], [-14.62, 5.7, 17.87], [-14.84, 2.78, 17.87], [-1.8, 1.36, 17.34], [-11.74, 4.28, 17.34], [-8.48, 4.37, 29.34], [-5.06, 1.46, 29.34], [-5.77, 4.36, 29.24], [-7.77, 1.45, 29.23], [-3.77, 4.37, 27.6], [-9.77, 1.45, 27.6], [-6.77, -0.01, 26.99], [-6.77, 2.91, 26.99], [-4.33, 1.45, 26.69], [-9.21, 4.37, 26.69], [-5.2, 4.37, 25.12], [-8.33, 1.45, 25.12], [-2.79, -0.01, 24.74], [-2.79, 2.91, 24.74], [-5.81, 1.45, 24.12], [-7.73, 4.37, 24.12], [-4.85, 4.37, 22.46], [-8.69, 1.44, 22.46], [-9.89, 4.36, 22.46], [-3.65, 1.46, 22.46], [-7.72, 4.41, 20.78], [-5.81, 1.49, 20.78], [-10.77, -0.01, 20.14], [-10.75, 2.9, 20.18], [-8.34, 1.52, 19.73], [-5.2, 4.43, 19.74], [-9.19, 4.37, 18.32], [-4.34, 1.45, 18.31], [-6.82, 0.13, 17.84], [-6.71, 3.05, 17.82], [-9.84, 1.51, 17.26], [-3.7, 4.43, 17.27]], "largest_force_eV_per_A": 0.026}, "run_times": ["structure search with the learned potential PET-MAD and D3 (104 atoms): 189 s on 16 vCPUs (AMD EPYC).", "r²SCAN+rVV10 relaxation of a slab in our DFT code, 7 runs (40 to 104 atoms): 68 to 753 s each on 16 vCPUs (AMD EPYC, Intel Xeon).", "r²SCAN+rVV10 single point of a slab in our DFT code, 7 runs (40 to 104 atoms): 49 to 300 s each on 16 vCPUs (AMD EPYC, Intel Xeon)."]}